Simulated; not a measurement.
{"formula": "CrTe", "space_group": "P6_3/mmc", "property": "magnetocrystalline anisotropy and orbital moments", "method": {"name": "r²SCAN with spin–orbit coupling, in the projected form, by second variation, summed by tetrahedra, without the spins' canting", "program": "dft", "known_error": "On 20 ferromagnetic metals in our tests, given their measured structures and orders, it had the measured easy direction for 16 and the anisotropy constant within a factor of two for 10, but another order can reverse its sign. r²SCAN has no unique form for spins that can tilt. On 60 random magnets with small cells, in the DFT code but with smearing, older PAW data and coarser k-meshes, the spin–orbit part in its multicollinear form, which we trust less, differed from the projected form's by a median of 21%, and had the other sign for 6."}, "notes": ["The anisotropy field is 2K/M, the magnetic hardness is √(K/μ₀M²), and the bound on the energy product is for a coercivity as large as that field.", "The anisotropy is for 0 K, and includes the dipolar energy. We haven't tested the orbital moments against measurements.", "The remaining notes are on the crystal's structure and ground state.", "r²SCAN can give a metal moments that are too large, or that the real one lacks, and can choose the wrong order.", "r²SCAN's large moments on Cr made several metals' volumes over 5% too large in our tests.", "r²SCAN puts the magnetic metals Cr, Fe and Co too low in energy beside many of their compounds, so this crystal's energy above the hull may be too high."], "structure": {"cell": {"a": 4.127, "c": 6.44}, "sites": [["Cr", "2a", 0, 0, 0], ["Te", "2c", "1/3", "2/3", 0.25]], "relaxed_in": "r²SCAN", "starting_structure": "a calculated one from the Materials Project"}, "values": {"anisotropy_constant_MJ_per_m3": 1.7, "anisotropy_energy_meV_per_magnetic_atom": 0.5, "easy_axis": "c", "direction_is_clear_of_the_k_point_error": true, "anisotropy_field_T": 4.3, "magnetic_hardness_parameter": 1.49, "bound_on_the_energy_product_kJ_per_m3": 192, "spin_magnetisation_T": 0.98, "orbital_moments_μB": {"spins along c": {"Cr": 0.013, "Te": 0.028}, "spins along [120]": {"Cr": 0.017, "Te": 0.026}}}, "measured": ["Measured: magnetic anisotropy constant -0.15 MJ/m³ (hexagonal, 283 K, K1).", "Measured: saturation magnetisation 0.31 T (hexagonal pyrrhotite structure, 298 K).", "Measured: saturation magnetisation 0.31 T (NiAs type, 293 K)."], "ground_state": {"method": "r²SCAN", "program": "dft", "energy_above_hull_meV_per_atom": 29, "magnetic_order": "ferromagnetic"}, "notes_on_the_results": {"notes": ["Spin–orbit coupling is added to the collinear state by second variation. In r²SCAN the spin moments within atomic spheres are Cr 3.86, Te −0.15 μB.", "The easiest direction is c. Spins along [120] cost 0.50 meV per magnetic atom more, and along a, the hardest, 0.51. The barrier between the first two is K = 1.70 MJ/m³, to within about 0.05 from the k-points and how they are summed.", "In meV per magnetic atom, the energy along [120] less that along c is made of +0.46 from spin–orbit coupling in second variation with smearing, +0.01 from removing the smearing and +0.04 from the dipolar fields between the atoms (without a sample's shape). Half the change in each element's spin–orbit energy is Cr −0.03, Te +0.46. That splits what two elements cause together equally between them, and would add up to the first part if second order were exact.", "Orbital moments are means over a site's atoms, projected on orthogonalised (Löwdin) atomic orbitals, in second variation, and positive where parallel to the atom's spin.", "The dipolar part is summed over the spin density of the run without spin–orbit coupling. It leaves out each atom's field on itself, taking an atom to be all the points that lie nearest to it.", "In its projected form, r²SCAN sees the spin density only along the direction that is being tested, so a tilt of the spins away from that direction has no exchange field. Symmetry lets the spins cant when they lie along some of these directions. The projected form leaves out the energy of that canting, which can exceed the whole anisotropy, and reverse its sign.", "The finest k-mesh has 6,750 points. The directions' energies are summed on it by tetrahedra, which have no smearing but converge more slowly with the k-mesh. The density, the spin and orbital moments and the elements' shares have a Gaussian smearing of 0.1 eV. The PAW data and the cutoff, of 528 eV, are the defaults of the DFT code.", "The remaining notes are on the crystal's structure and ground state.", "The crystal's relaxation began in space group Pnma with 8 atoms in the primitive cell, and ended within 0.03 Å of the higher symmetry of space group P6_3/mmc."]}, "run_times": {"this_property": ["r²SCAN single point (8 atoms, 250 k-points, spin-polarised): 33 s on 4 vCPUs (Intel Xeon).", "NumPy and SciPy, dipolar sum over the spin density: 4 s on 4 vCPUs (Intel Xeon).", "r²SCAN single point with force-theorem magnetic anisotropy, continued from the converged state, 2 runs (8 atoms, 250 k-points, spin-polarised): 5.6 min (2,000-point k-mesh for the non-self-consistent bands) and 11 min (6,750-point k-mesh for the non-self-consistent bands) on 4 vCPUs (Intel Xeon).", "Together these used 67 vCPU-minutes."]}}